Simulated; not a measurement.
{"fragment": "SiCl3OCH(CH3)2", "formula": "SiC3H7OCl3", "face": "C49-TiSi₂(021)", "about": "Part of a network of reactions for the thermal atomic layer deposition of TiSi2 on itself. The slab was cut from the crystal at rev-vdW-DF2's lattice (a = 3.537, b = 13.585, c = 3.572 Å), and is 8.6 Å thick, with its lowest 56% of atoms held and Si outermost. In rev-vdW-DF2 it had the lowest surface energy, by only 0.1%, of 34 endings of 9 low-index faces that aren't polar, each in its smallest cell, at chemical potentials midway between those of the film's equilibria with its two neighbouring solids. In rev-vdW-DF2's tests of this slab with Cl, CO and an adatom, a finer k-mesh than the energies' moved an energy of adsorption by up to 0.010 eV (0.7%), a wider cell (where the site was the same) by 0.01 eV (0.8%), and more held layers by 0.04 eV (3.3%), where the percentages are of those energies' mean size. By rev-vdW-DF2's static energies this ending would take up more Si even at the film's Si-poor limit, so a lone fragment here binds to a face that would probably be partly covered. The solid TiSi2 of a cycle's reactions is the usual form, against which this one's static energy is -0.015 eV an atom in rev-vdW-DF2. The film is taken to be this form of the crystal, though it may grow in another, or be amorphous.", "method": "Plane-wave PAW DFT. rev-vdW-DF2 made the structures and vibrations, from starts that learned potentials proposed, and r²SCAN+rVV10, optB88-vdW and RPBE are single points on those structures. optB88-vdW is close kin to rev-vdW-DF2, so their agreement shows little, and RPBE has no dispersion, so it binds large fragments too weakly. A star marks what is adsorbed. Each fragment is alone in its cell on a clean face, where a film that grows is crowded and rough. Energies are electronic, with no zero-point energy unless they say so. The slab is Ti30Si60, with its lowest 50 atoms held, in a cell of 1.36 nm² by 27.5 Å, with a dipole correction. Its k-mesh is 2×2 shifted for structures and 3×3 for energies, which are extrapolated from a Gaussian smearing of 0.2 eV. Each energy had a search for lower electronic states. rev-vdW-DF2's also tested for a magnet, and the other methods have spin only where it found one. Free molecules and solids were relaxed in rev-vdW-DF2 too, in cells and meshes of their own, and each method has one cutoff for them and the slab. Atoms count as bonded within 1.22 times the sum of their covalent radii plus 0.1 Å, and hollows of different stacking aren't told apart. Wavenumbers are with the slab held still, so by the reduced mass the stretch of a bond to one of its atoms is too low, by up to about half where that atom is much the lighter.", "search": "The learned potential PET-MAD relaxed 112 starts, which were made by bringing the free molecule down onto the face, so a form that lies behind a barrier isn't among them. It then tried 96 changes to the lowest. Another learned potential relaxed 144 more starts. DFT relaxed 5 of the proposed structures.", "known_errors": ["Against 9 binding energies of H, O and small molecules on Ru, Rh and Ir, derived from measurements, the mean absolute error was 0.33 eV (29% of the mean size) in rev-vdW-DF2, 0.49 (43%) in r²SCAN+rVV10, 0.33 (29%) in optB88-vdW and 0.29 (25%) in RPBE. In rev-vdW-DF2, all of them were too strong. RPBE's error is mostly that of NH₃ and two alkanes, which it binds too weakly or not at all. In rev-vdW-DF2, 7 differences between them of over 0.2 eV (0.61 on average) were 25% off, and 100% had the right sign. So rev-vdW-DF2 missed our pass mark (0.2 eV and 25%, with differences under 50% off and 85% right in sign). Trends between faces are barely tested. No measured case had a halogen, a precursor or a large ligand, or was on Mo or a compound.", "A random 75 early fragments were searched again, about three times as hard and from another seed. In rev-vdW-DF2 that found a state over 0.1 eV lower (3% of a mean formation energy) in 6 of them, by at most 0.8 eV. The larger ones among them had had about 50 to 65 starts on PET-MAD, where later ones have 112."], "adsorption_energy_eV": {"reaction": "SiCl3OCH(CH3)2(g) → SiCl3OCH(CH3)2*", "rev-vdW-DF2": -0.55, "r²SCAN+rVV10": -0.55, "optB88-vdW": -0.7, "RPBE": 0.25, "range": "0.95 eV, 185% of their mean size (0.15 eV without RPBE)", "signs": "differ, but only by RPBE's"}, "formation_energy_eV": {"reaction": "3 CH4(g) + H2O(g) + SiH4(g) + 3 HCl(g) → SiCl3OCH(CH3)2* + 7 H2(g)", "rev-vdW-DF2": -1.82, "r²SCAN+rVV10": -1.77, "optB88-vdW": -2.13, "RPBE": 0.01, "range": "2.14 eV, 149% of their mean size (0.36 eV without RPBE)", "signs": "too near zero to tell"}, "desorption": {"about": "Whole, by detailed balance with an ideal gas, assuming that every collision sticks with no barrier, on 15 sites a nm². It may react sooner. The adsorbate's atoms vibrate harmonically on a rigid slab, with imaginary modes and those under 50 cm⁻¹ raised to that, which understates the entropy of what is loosely bound.", "°C": [200, 300, 400], "rev-vdW-DF2_zero_point_change_on_adsorbing_eV": 0.01, "free_energy_of_adsorption_at_10_Pa_eV": {"rev-vdW-DF2": [0.76, 1.02, 1.28], "r²SCAN+rVV10": [0.76, 1.02, 1.27], "optB88-vdW": [0.61, 0.87, 1.12]}, "log10_rate_constant_per_s": {"rev-vdW-DF2": [11.9, 12.7, 13.3], "r²SCAN+rVV10": [11.8, 12.7, 13.2], "optB88-vdW": [10.2, 11.3, 12.1], "range": [1.7, 1.4, 1.2]}, "unbound_at_this_structure_or_too_weakly_bound_for_a_rate_in": ["RPBE"]}, "in_rev-vdW-DF2": {"bonded": "no bond to the slab", "bonds_to_the_slab_Å": "none, and the nearest contact is 2.93 Å", "own_bonds_Å": {"C1–C5": 1.52, "C5–C7": 1.52, "C5–O11": 1.47, "O11–Si12": 1.61, "Si12–Cl13": 2.06, "Si12–Cl14": 2.06, "Si12–Cl15": 2.03}, "bader_charge_e": -0.08, "bader_charges_e": {"C1": 0.03, "C5": 0.45, "C7": 0.03, "O11": -1.35, "Si12": 2.97, "Cl13": -0.75, "Cl14": -0.75, "Cl15": -0.72}, "work_function_eV": {"clean": 4.95, "with_it": 5.07}, "largest_move_of_a_slab_atom_Å": 0.01, "wavenumbers_cm-1": "8 14 21 29 32 47 50 60 88 146 153 192 221 230 247 284 343 405 425 476 548 603 728 880 906 917 1023 1083 1128 1160 1313 1339 1351 1365 1422 1428 1436 1451 2875 2940 2944 3007 3012 3020 3022", "structure_Å": "C1 0.00 0.00 3.57; H2 0.39 0.31 4.55; H3 0.69 0.36 2.79; H4 -0.02 -1.10 3.52; C5 -1.38 0.58 3.34; H6 -1.77 0.24 2.36; C7 -1.43 2.10 3.39; H8 -0.76 2.52 2.62; H9 -1.09 2.45 4.37; H10 -2.45 2.47 3.21; O11 -2.26 0.07 4.39; Si12 -3.61 -0.78 4.13; Cl13 -3.22 -2.49 3.07; Cl14 -4.99 0.29 3.05; Cl15 -4.39 -1.26 5.94"}, "run_times": ["a search for a fragment's poses with the learned potential PET-MAD (105 atoms): 1,162 s on 16 vCPUs (Intel Xeon).", "relaxations with a learned potential, and not DFT (105 atoms): 26 s on one shared H100.", "rev-vdW-DF2 relaxation of a slab, 6 runs (90 to 105 atoms): 52 to 823 s each on 16 vCPUs (AMD EPYC, Intel Xeon).", "rev-vdW-DF2 single point on a slab, with a search for lower electronic states, 3 runs (90 to 105 atoms): 22 to 345 s each on 16 vCPUs (AMD EPYC).", "r²SCAN+rVV10 single point on a slab, with a search for lower electronic states, 2 runs (90 to 105 atoms): 124 to 334 s each on 16 vCPUs (AMD EPYC, Intel Xeon).", "optB88-vdW single point on a slab, with a search for lower electronic states, 2 runs (90 to 105 atoms): 64 to 68 s each on 16 vCPUs (AMD EPYC, Intel Xeon).", "RPBE single point on a slab, with a search for lower electronic states, 2 runs (90 to 105 atoms): 38 to 68 s each on 16 vCPUs (AMD EPYC, Intel Xeon).", "rev-vdW-DF2 force constants of an adsorbate by finite differences in the DFT code, 3 runs (105 atoms): 494 to 757 s each on 16 vCPUs (AMD EPYC)."]}